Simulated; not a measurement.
{"formula": "Eu4B4O11F2", "space_group": "C2/c", "property": "orbital make-up of the electronic states", "method": {"name": "r²SCAN, with Löwdin's projections of the states", "program": "our DFT code", "known_error": "In our tests on 61 crystals, our DFT code and VASP agreed within 0.05 eV on a centre and 1 point on a share nine times in ten, but another choice of orbitals often changes a share by 10 to 60% of itself, and typically moves a centre by 0.1 eV, or by 0.3 for an early metal's d and 0.7 for a metal's p."}, "notes": ["Our DFT code projects the states on free atoms' orbitals, made orthogonal by Löwdin's method, and our own script averages over energy, so counts and shares are approximate.", "A shell's centre is the mean energy of the middle 80% of its filled states, over all its element's atoms, and its marks are the means around their 10% and 90% points. Its count includes its share of the bonds, so a formally empty shell has one too.", "What a shell has below the lowest energy that is counted, as in the 2s bands of N, O and F, is left out, so its count can be short.", "Energies are from the valence-band top, and states are counted down to −12 eV. A shell may have gaps between its marks, so its centre is a mean and needn't be a level. Weight in a distant band can pull a mark far out, and the centre too.", "The shares of the highest filled and the lowest empty state are means over any states that are degenerate with them. Those within 0.3 eV can differ, since a flatter band nearby can outweigh that state.", "The rest of the states lies in shells that aren't named, such as most elements' outer s, or in no orbital, as between the atoms. Most metals' empty p shells aren't projected on, so their neighbours' counts and shares take in part of that weight.", "The d shell of Eu is wide enough to take in part of the neighbours' states, so its weight in the filled states can be too high.", "These states are calculated without spin–orbit coupling, which would split Eu 4f.", "The remaining notes are on the crystal's structure and ground state.", "r²SCAN puts Eu's filled 4f levels too high, which narrows the gap of a compound of divalent Eu or closes it, and its volume can be 5% too small. It also binds trivalent Eu too weakly, by about 0.6 eV for each Eu atom beyond its usual error, in our test against measurement.", "Beside the open 4f shell of trivalent Ce, Eu or Yb, the gap in r²SCAN usually opens at the 4f levels, and was 4 to 8 times too narrow in our tests on five oxides.", "r²SCAN can choose the wrong magnetic order, or give one to a crystal that really has none."], "caution": "The crystal's structure or ground state is in some doubt; see the notes after the results.", "values": {"filled_shells": {"Eu 5d": {"electrons_per_atom": 1.0, "centre_eV": -3.38, "lower_mark_eV": -5.8, "upper_mark_eV": -1.1}, "Eu 4f": {"electrons_per_atom": 6.2, "centre_eV": -1.04, "lower_mark_eV": -1.8, "upper_mark_eV": -0.4}, "B 2p": {"electrons_per_atom": 1.0, "centre_eV": -5.11, "lower_mark_eV": -7.5, "upper_mark_eV": -2.8}, "O 2p": {"electrons_per_atom": 4.8, "centre_eV": -2.91, "lower_mark_eV": -6.2, "upper_mark_eV": -0.9}, "F 2p": {"electrons_per_atom": 5.6, "centre_eV": -3.82, "lower_mark_eV": -4.9, "upper_mark_eV": -2.5}}, "shares_within_0.3_eV_of_the_valence_band_top_percent": {"Eu 4f": 53, "O 2p": 43, "Eu 5d": 2, "F 2p": 1, "the rest": 2}, "shares_within_0.3_eV_of_the_conduction_band_bottom_percent": {"Eu 4f": 84, "O 2p": 13, "Eu 5d": 1, "the rest": 2}, "shares_of_the_highest_filled_state_percent": {"O 2p": 51, "Eu 4f": 44, "Eu 5d": 2, "F 2p": 1, "the rest": 2}, "shares_of_the_lowest_empty_state_percent": {"Eu 4f": 89, "O 2p": 8, "Eu 5d": 1, "the rest": 1}, "other_spins_edge_below_the_valence_band_top_eV": 0.42, "other_spins_edge_above_the_conduction_band_bottom_eV": 3.95, "top_and_bottom_have_opposite_spins": false}, "structure": {"cell": {"a": 13.719, "b": 4.688, "c": 13.702, "beta": 90.84}, "sites": [["Eu", "8f", 0.0611, 0.0134, 0.3707], ["Eu", "8f", 0.22, 0.0125, 0.1285], ["B", "8f", 0.0929, 0.4656, 0.2139], ["B", "8f", 0.0947, 0.4558, 0.5254], ["O", "4e", 0, 0.3412, 0.25], ["O", "8f", 0.0771, 0.1707, 0.537], ["O", "8f", 0.0895, 0.3655, 0.1062], ["O", "8f", 0.1015, 0.2358, 0.7268], ["O", "8f", 0.1136, 0.4435, 0.9346], ["O", "8f", 0.1721, 0.2996, 0.2575], ["F", "8f", 0.2301, 0.0224, 0.4282]], "relaxed_in": "r²SCAN", "starting_structure": "a calculated one from the Materials Project"}, "ground_state": {"method": "r²SCAN", "program": "our DFT code", "energy_above_hull_meV_per_atom": 22, "magnetic_order": "ferromagnetic"}, "notes_on_the_results": {"notes": ["The remaining notes are on the crystal's structure and ground state.", "Its Eu has a moment of about 6 μB, which marks it as trivalent, or nearly so. The real trivalent ion has no moment in its ground state, since its orbital moment, which is left out here, cancels its spin. r²SCAN also puts its one empty majority-spin 4f level at or just above the Fermi level, which closes any real gap or makes it far too narrow."]}, "run_times": {"this_property": ["Our DFT code, r²SCAN single point with density of states (42 atoms, 147 k-points, 676-point k-mesh for the density of states, spin-polarised): 25 min on 16 vCPUs (AMD EPYC)."]}}